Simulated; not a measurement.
{"formula": "RbCuScS3", "space_group": "Cmcm", "property": "band gap", "method": {"name": "HSE06, without phonons or spin–orbit coupling", "program": "dft", "known_error": "We have no test on such magnets, and in our tests on 44 magnetic insulators of 3d metals HSE06 missed the measured gap by 0.7 eV on average."}, "notes": ["Whether the gap is direct is judged in the zone of the magnetic cell, which is twice as large as the crystal's primitive cell and folds its bands.", "The remaining notes are on the crystal's structure and ground state.", "r²SCAN can give a metal moments that are too large, or that the real one lacks, and can choose the wrong order."], "structure": {"cell": {"a": 3.78, "b": 14.508, "c": 10.047}, "sites": [["Rb", "4c", 0, 0.2595, 0.25], ["Cu", "4c", 0, 0.5411, 0.25], ["Sc", "4a", 0, 0, 0], ["S", "4c", 0, 0.9524, 0.25], ["S", "8f", 0, 0.3835, 0.5528]], "relaxed_in": "r²SCAN", "starting_structure": "a calculated one from the Alexandria database"}, "values": {"band_gap_eV": 0.18, "gap_type": "indirect", "least_direct_gap_eV": 0.64, "sizes_of_the_largest_moments_within_atomic_spheres_μB": {"Cu": 0.46, "S": 0.14}}, "ground_state": {"method": "r²SCAN", "program": "dft", "energy_above_hull_meV_per_atom": 29, "band_gap_eV": 0.0, "magnetic_order": "antiferromagnetic"}, "run_times": {"this_property": ["HSE06 single point with band energies, 2 runs (24 atoms, 32 k-points, spin-polarised): 1.7 min (bands at 4 k-points) and 3.1 min (bands at 10 k-points) on 32 vCPUs (Intel Xeon).", "PBEsol+U single point (24 atoms, 6 k-points, spin-polarised): 14 s on 4 vCPUs (Intel Xeon).", "HSE06 single point (24 atoms, 32 k-points, spin-polarised): 2.0 min on 32 vCPUs (AMD EPYC).", "Together these used 3.7 vCPU-hours."]}}